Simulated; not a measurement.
{"material": "amorphous Ba₀.₈Zr₀.₂O₁.₂ on InGaAs₂", "family": "amorphous insulators on silicon, germanium and other cubic channels", "design": {"channel": "InGaAs2", "host": "Ba", "guest": "Zr", "share": 0.2, "nitrogen": 0}, "what": "one periodic stack of amorphous Ba₀.₈Zr₀.₂O₁.₂ and InGaAs₂(001), with two interfaces", "formula": "Ba44Ga24In24Zr11As40O78", "method": "A stack is periodic, with two abrupt interfaces on InGaAs₂(001), and has no native oxide, interlayer, hydrogen or fixed charge. Both of the channel's faces end in Ga and In. The insulator has just enough extra anions to take the electrons of the faces' cut bonds. The channel is an unstrained, ordered cell of eight atoms, and not a random alloy. The insulator was melted and quenched between the faces by the learned potential PET-MAD, with every mass set to 25 u, under restraints that keep the channel whole, its back bonds free of anions, the anions apart and the film unpolarised. Then r²SCAN relaxed it for up to about eight steps at one k-point, with the channel's inner planes held, and lined up the two sides by the potentials at their atoms. The insulator's edges are medians over 6 cells of the glass alone, which PET-MAD quenched and r²SCAN relaxed. They are from PBE0 with 1/ε∞ of exact exchange, in one snapshot of PET-MAD's zero-point and 300 K vibrations. The channel's edges are HSE06's at r²SCAN's lattice, with the valence edge raised as spin–orbit coupling raises r²SCAN's. The code is our DFT code, but for the channel's lattice and spin–orbit shift and the glass's ε∞, which are VASP's.", "check_against_measurements": {"summary": "This method failed its check, against internal photoemission from one group on 12 channels and photoemission from seven groups on silicon. Between channels, a change in the insulator's conduction edge over the channel's valence edge was 0.68 eV off (root mean square), where 0.5 was allowed and predicting no change gives 0.70. A change of insulator was 0.69 eV off for electrons, against 0.64, and 0.87 for holes, against 0.92. Without silica, both were about twice as far off as predicting no change. Against internal photoemission, the conduction edges of insulators other than silica lay 0.5 eV too low on silicon, on average, and 0.5 eV too high on germanium. Barriers for holes were 0.7 eV too high on average, and Al₂O₃'s and HfO₂'s on silicon 0.9 to 2.3 eV too high. Nine of the alloy channels weren't compared, SiGe among them. The channel's gap, which the barrier for electrons subtracts, is unchecked, as are the density, the permittivity and the bonds.", "properties": {}}, "caveats": ["The potential feels no long-range field, and it sets where the ions near the interface end up, and so the interface's dipole. Melting eight pairs again in r²SCAN moved their mean barriers by up to 0.7 eV, and the standard errors leave that out.", "A stack has a gap if r²SCAN gives it over 0.3 eV at its one k-point. The others are averaged in, and the mean is unsound if they are the majority.", "By our own rule, a cell is partly crystallised if its cations' strongest Bragg peak is over half a perfect crystal's. Glassy ones have 0.15 to 0.4 of it, and some lie between.", "The hybrid's gaps of these glasses can miss those of real films by about 2 eV either way. Silica's is 9.9 eV against a measured 8.9 (Afanas'ev and Stesmans, 2000)."], "this_stack": {"electron_barrier_ev": 1.655, "hole_barrier_ev": 2.029, "r2scan_gap_at_one_k_point_ev": 1.629}, "mean_of_all_stacks": {"electron_barrier_ev": 1.946, "hole_barrier_ev": 1.739, "percent_with_a_gap": 100.0}, "partly_crystallised": false, "strongest_bragg_peak_of_the_cations": 0.186, "mean_atom_of_the_channel_faces": {"bonds_to_insulator_anions": 2.0, "bonds_to_insulator_cations": 0.062, "bonds_along_the_face": 0.0, "share_with_under_four_bonds": 0.0}, "largest_force_left_ev_angstrom": 0.234, "quench_ps": 13.8, "structure_from_learned_potential": {"lattice_angstrom": [[11.782, 0.0, 0.0], [0.0, 11.782, 0.0], [0.0, 0.0, 38.189]], "sites_fractional": [["Ga", 0.9778, 0.999, 0.3826], ["In", 0.2698, 0.2798, 0.3892], ["Ga", 0.0092, 0.4898, 0.387], ["In", 0.2702, 0.788, 0.3833], ["Ga", 0.4994, 0.9866, 0.3797], ["In", 0.7914, 0.2922, 0.3893], ["Ga", 0.4866, 0.5054, 0.3867], ["In", 0.7532, 0.7564, 0.3896], ["As", 0.1214, 0.3708, 0.3469], ["As", 0.3918, 0.1373, 0.3488], ["As", 0.1108, 0.8827, 0.3466], ["As", 0.3794, 0.6325, 0.3472], ["As", 0.621, 0.3831, 0.3516], ["As", 0.8768, 0.1371, 0.3465], ["As", 0.618, 0.8616, 0.3452], ["As", 0.8897, 0.6256, 0.3509], ["Ga", 0.0017, 0.2495, 0.3082], ["In", 0.2547, 0.0078, 0.3095], ["Ga", 0.9992, 0.7494, 0.3093], ["In", 0.2498, 0.5011, 0.3084], ["Ga", 0.5059, 0.2557, 0.3092], ["In", 0.7493, 0.0002, 0.3088], ["Ga", 0.4986, 0.7469, 0.3072], ["In", 0.7538, 0.5052, 0.31], ["As", 0.1151, 0.125, 0.2699], ["As", 0.385, 0.375, 0.2699], ["As", 0.1151, 0.625, 0.2699], ["As", 0.385, 0.875, 0.2699], ["As", 0.6151, 0.125, 0.2699], ["As", 0.885, 0.375, 0.2699], ["As", 0.6151, 0.625, 0.2699], ["As", 0.885, 0.875, 0.2699], ["Ga", 0.0, 0.0, 0.2314], ["In", 0.25, 0.25, 0.2314], ["Ga", 0.0, 0.5, 0.2314], ["In", 0.25, 0.75, 0.2314], ["Ga", 0.5, 0.0, 0.2314], ["In", 0.75, 0.25, 0.2314], ["Ga", 0.5, 0.5, 0.2314], ["In", 0.75, 0.75, 0.2314], ["As", 0.1151, 0.375, 0.1928], ["As", 0.385, 0.125, 0.1928], ["As", 0.1151, 0.875, 0.1928], ["As", 0.385, 0.625, 0.1928], ["As", 0.6151, 0.375, 0.1928], ["As", 0.885, 0.125, 0.1928], ["As", 0.6151, 0.875, 0.1928], ["As", 0.885, 0.625, 0.1928], ["Ga", 0.0, 0.25, 0.1543], ["In", 0.25, 0.0, 0.1543], ["Ga", 0.0, 0.75, 0.1543], ["In", 0.25, 0.5, 0.1543], ["Ga", 0.5, 0.25, 0.1543], ["In", 0.75, 0.0, 0.1543], ["Ga", 0.5, 0.75, 0.1543], ["In", 0.75, 0.5, 0.1543], ["As", 0.1151, 0.125, 0.1157], ["As", 0.385, 0.375, 0.1157], ["As", 0.1151, 0.625, 0.1157], ["As", 0.385, 0.875, 0.1157], ["As", 0.6151, 0.125, 0.1157], ["As", 0.885, 0.375, 0.1157], ["As", 0.6151, 0.625, 0.1157], ["As", 0.885, 0.875, 0.1157], ["Ga", 0.9944, 0.0083, 0.0768], ["In", 0.2424, 0.2555, 0.0788], ["Ga", 0.0018, 0.5014, 0.0753], ["In", 0.2469, 0.749, 0.0777], ["Ga", 0.5078, 0.9957, 0.077], ["In", 0.7525, 0.2468, 0.0755], ["Ga", 0.5027, 0.4981, 0.0764], ["In", 0.7461, 0.7536, 0.0747], ["As", 0.1172, 0.3722, 0.0357], ["As", 0.3871, 0.1309, 0.0457], ["As", 0.1067, 0.878, 0.0411], ["As", 0.382, 0.6237, 0.0391], ["As", 0.6171, 0.3713, 0.0357], ["As", 0.884, 0.1274, 0.0332], ["As", 0.6171, 0.8784, 0.0318], ["As", 0.885, 0.6293, 0.0357], ["Ga", 0.9891, 0.2679, 0.9936], ["In", 0.2739, 0.9818, 0.0123], ["Ga", 0.9808, 0.7785, 0.999], ["In", 0.2778, 0.4746, 0.9998], ["Ga", 0.4856, 0.2423, 0.0008], ["In", 0.7631, 0.9943, 0.9898], ["Ga", 0.4829, 0.7523, 0.9977], ["In", 0.77, 0.4834, 0.9983], ["Ba", 0.4911, 0.1939, 0.6088], ["Ba", 0.7126, 0.3071, 0.5105], ["Ba", 0.0543, 0.6429, 0.6481], ["O", 0.6634, 0.5582, 0.7704], ["O", 0.841, 0.2032, 0.7514], ["O", 0.3611, 0.1656, 0.5467], ["O", 0.5854, 0.6841, 0.5051], ["O", 0.4243, 0.7262, 0.6983], ["O", 0.1262, 0.0101, 0.5125], ["O", 0.9038, 0.251, 0.8551], ["O", 0.2514, 0.3135, 0.8684], ["O", 0.401, 0.9354, 0.5007], ["O", 0.3905, 0.7426, 0.8556], ["Ba", 0.247, 0.2718, 0.9336], ["Ba", 0.7923, 0.1116, 0.5883], ["Ba", 0.6273, 0.1281, 0.7832], ["Ba", 0.763, 0.792, 0.7865], ["O", 0.2273, 0.7758, 0.4364], ["O", 0.5815, 0.872, 0.6474], ["O", 0.5955, 0.3025, 0.9255], ["Ba", 0.0492, 0.9839, 0.9415], ["O", 0.0954, 0.1184, 0.7805], ["Ba", 0.651, 0.4772, 0.611], ["Zr", 0.5459, 0.4329, 0.7769], ["Ba", 0.8137, 0.0086, 0.8624], ["O", 0.5816, 0.159, 0.6714], ["O", 0.4335, 0.0266, 0.7845], ["O", 0.0223, 0.742, 0.5553], ["Ba", 0.0944, 0.0588, 0.6568], ["O", 0.8575, 0.9872, 0.7954], ["O", 0.1538, 0.5032, 0.6036], ["O", 0.2778, 0.0082, 0.6999], ["O", 0.6627, 0.441, 0.6708], ["O", 0.5, 0.2793, 0.7518], ["Ba", 0.8321, 0.2853, 0.9188], ["Ba", 0.337, 0.8113, 0.6423], ["Ba", 0.623, 0.6398, 0.7066], ["Zr", 0.5431, 0.4618, 0.9446], ["O", 0.7245, 0.7251, 0.4422], ["O", 0.2507, 0.2247, 0.4401], ["O", 0.1884, 0.7071, 0.6906], ["Ba", 0.1752, 0.8653, 0.7353], ["O", 0.4773, 0.5052, 0.9008], ["O", 0.5329, 0.4418, 0.4893], ["O", 0.2753, 0.9054, 0.9066], ["O", 0.377, 0.8629, 0.9808], ["Ba", 0.8432, 0.3535, 0.804], ["O", 0.8754, 0.7739, 0.6285], ["O", 0.9192, 0.8812, 0.4846], ["O", 0.4432, 0.4855, 0.813], ["O", 0.8984, 0.3852, 0.9768], ["Ba", 0.5344, 0.2283, 0.4291], ["Ba", 0.5705, 0.7285, 0.8957], ["O", 0.6242, 0.1245, 0.8698], ["O", 0.677, 0.2988, 0.5826], ["O", 0.2459, 0.0645, 0.9648], ["O", 0.5757, 0.0351, 0.5664], ["O", 0.4279, 0.4273, 0.6094], ["O", 0.0228, 0.0579, 0.4244], ["O", 0.5835, 0.0176, 0.419], ["O", 0.8809, 0.8715, 0.9754], ["O", 0.3866, 0.4027, 0.4071], ["Ba", 0.2447, 0.8177, 0.5383], ["O", 0.8772, 0.1027, 0.6485], ["O", 0.4059, 0.7554, 0.5806], ["O", 0.5002, 0.6474, 0.9617], ["O", 0.676, 0.8441, 0.7313], ["O", 0.5094, 0.1239, 0.971], ["Zr", 0.3159, 0.6142, 0.716], ["Ba", 0.5061, 0.8272, 0.451], ["Ba", 0.0866, 0.5232, 0.5402], ["Zr", 0.946, 0.0728, 0.7606], ["O", 0.0785, 0.7382, 0.9643], ["O", 0.8721, 0.89, 0.3976], ["Ba", 0.463, 0.9655, 0.8502], ["Zr", 0.474, 0.0635, 0.5259], ["Ba", 0.0992, 0.169, 0.8487], ["O", 0.1258, 0.6498, 0.8858], ["O", 0.2743, 0.6829, 0.7616], ["O", 0.9814, 0.9767, 0.719], ["O", 0.4168, 0.3687, 0.9771], ["O", 0.7449, 0.2374, 0.4386], ["O", 0.0074, 0.02, 0.5777], ["O", 0.8848, 0.133, 0.5099], ["O", 0.2393, 0.2515, 0.6265], ["O", 0.6407, 0.3266, 0.8086], ["O", 0.5386, 0.9434, 0.9203], ["Ba", 0.341, 0.3175, 0.4952], ["O", 0.0886, 0.5595, 0.4212], ["O", 0.2104, 0.4926, 0.9505], ["Ba", 0.7925, 0.915, 0.676], ["Ba", 0.7884, 0.023, 0.4462], ["O", 0.3784, 0.9145, 0.4005], ["Ba", 0.2787, 0.7004, 0.9379], ["Ba", 0.6119, 0.8347, 0.5872], ["O", 0.773, 0.5138, 0.4921], ["Ba", 0.8164, 0.7276, 0.5144], ["O", 0.9237, 0.3826, 0.4089], ["Ba", 0.1532, 0.1821, 0.5618], ["Ba", 0.7683, 0.2469, 0.6853], ["Ba", 0.2818, 0.571, 0.4475], ["Ba", 0.2247, 0.0055, 0.451], ["O", 0.5256, 0.5919, 0.425], ["Zr", 0.6298, 0.5686, 0.4704], ["O", 0.4563, 0.5159, 0.7331], ["O", 0.7522, 0.0811, 0.9407], ["Ba", 0.0115, 0.5665, 0.9342], ["O", 0.4099, 0.1256, 0.9055], ["Zr", 0.9724, 0.8499, 0.5921], ["Ba", 0.008, 0.7583, 0.4342], ["O", 0.1165, 0.8503, 0.6227], ["Zr", 0.5907, 0.1185, 0.9222], ["Zr", 0.9613, 0.9907, 0.5225], ["Ba", 0.4726, 0.3451, 0.6902], ["Ba", 0.4872, 0.3102, 0.8624], ["Ba", 0.3051, 0.1515, 0.7548], ["O", 0.0295, 0.2106, 0.9509], ["Zr", 0.3752, 0.9908, 0.9373], ["Ba", 0.1593, 0.8247, 0.8559], ["O", 0.2772, 0.476, 0.678], ["O", 0.54, 0.1705, 0.4927], ["Ba", 0.0193, 0.2597, 0.4594], ["O", 0.2634, 0.6002, 0.5145], ["O", 0.7063, 0.5095, 0.9474], ["O", 0.1346, 0.3317, 0.5145], ["O", 0.8356, 0.8994, 0.5567], ["Zr", 0.2703, 0.4154, 0.6289], ["Ba", 0.5073, 0.9657, 0.7024], ["Ba", 0.2791, 0.522, 0.8589], ["Ba", 0.4384, 0.5742, 0.5477], ["O", 0.645, 0.8425, 0.8379], ["O", 0.0244, 0.9821, 0.8768], ["Ba", 0.4604, 0.7066, 0.7963]]}, "structure_after_r2scan": {"lattice_angstrom": [[11.782, 0.0, 0.0], [0.0, 11.782, 0.0], [0.0, 0.0, 38.189]], "sites_fractional": [["Ga", 0.9754, 0.9952, 0.3822], ["In", 0.266, 0.2761, 0.3881], ["Ga", 0.0033, 0.4856, 0.3876], ["In", 0.2692, 0.7828, 0.3829], ["Ga", 0.4973, 0.9833, 0.3791], ["In", 0.7873, 0.2863, 0.3895], ["Ga", 0.4846, 0.5002, 0.385], ["In", 0.7515, 0.7535, 0.3898], ["As", 0.1166, 0.3688, 0.3468], ["As", 0.3901, 0.1351, 0.348], ["As", 0.1097, 0.8794, 0.3465], ["As", 0.3795, 0.6304, 0.3464], ["As", 0.6204, 0.3795, 0.3507], ["As", 0.876, 0.1345, 0.3463], ["As", 0.617, 0.8587, 0.345], ["As", 0.8884, 0.6244, 0.3509], ["Ga", 0.9996, 0.2478, 0.3079], ["In", 0.2529, 0.0052, 0.3095], ["Ga", 0.9978, 0.7478, 0.3091], ["In", 0.2476, 0.4987, 0.3086], ["Ga", 0.5051, 0.2547, 0.3089], ["In", 0.7478, 0.9983, 0.3089], ["Ga", 0.4974, 0.746, 0.3068], ["In", 0.7532, 0.5038, 0.31], ["As", 0.1151, 0.125, 0.2699], ["As", 0.385, 0.375, 0.2699], ["As", 0.1151, 0.625, 0.2699], ["As", 0.385, 0.875, 0.2699], ["As", 0.6151, 0.125, 0.2699], ["As", 0.885, 0.375, 0.2699], ["As", 0.6151, 0.625, 0.2699], ["As", 0.885, 0.875, 0.2699], ["Ga", 0.0, 0.0, 0.2314], ["In", 0.25, 0.25, 0.2314], ["Ga", 0.0, 0.5, 0.2314], ["In", 0.25, 0.75, 0.2314], ["Ga", 0.5, 0.0, 0.2314], ["In", 0.75, 0.25, 0.2314], ["Ga", 0.5, 0.5, 0.2314], ["In", 0.75, 0.75, 0.2314], ["As", 0.1151, 0.375, 0.1928], ["As", 0.385, 0.125, 0.1928], ["As", 0.1151, 0.875, 0.1928], ["As", 0.385, 0.625, 0.1928], ["As", 0.6151, 0.375, 0.1928], ["As", 0.885, 0.125, 0.1928], ["As", 0.6151, 0.875, 0.1928], ["As", 0.885, 0.625, 0.1928], ["Ga", 0.0, 0.25, 0.1543], ["In", 0.25, 0.0, 0.1543], ["Ga", 0.0, 0.75, 0.1543], ["In", 0.25, 0.5, 0.1543], ["Ga", 0.5, 0.25, 0.1543], ["In", 0.75, 0.0, 0.1543], ["Ga", 0.5, 0.75, 0.1543], ["In", 0.75, 0.5, 0.1543], ["As", 0.1151, 0.125, 0.1157], ["As", 0.385, 0.375, 0.1157], ["As", 0.1151, 0.625, 0.1157], ["As", 0.385, 0.875, 0.1157], ["As", 0.6151, 0.125, 0.1157], ["As", 0.885, 0.375, 0.1157], ["As", 0.6151, 0.625, 0.1157], ["As", 0.885, 0.875, 0.1157], ["Ga", 0.9956, 0.0073, 0.0768], ["In", 0.2422, 0.2556, 0.0789], ["Ga", 0.0008, 0.5015, 0.0754], ["In", 0.2478, 0.7479, 0.0778], ["Ga", 0.5082, 0.995, 0.0772], ["In", 0.7525, 0.2473, 0.0755], ["Ga", 0.5024, 0.4973, 0.0764], ["In", 0.7455, 0.7538, 0.0748], ["As", 0.1157, 0.3727, 0.0361], ["As", 0.3868, 0.1291, 0.0465], ["As", 0.1071, 0.8752, 0.0415], ["As", 0.3819, 0.6218, 0.0394], ["As", 0.6143, 0.3689, 0.036], ["As", 0.8868, 0.1283, 0.0342], ["As", 0.6148, 0.8773, 0.0322], ["As", 0.8831, 0.6274, 0.0366], ["Ga", 0.9885, 0.2692, 0.9937], ["In", 0.274, 0.9803, 0.0128], ["Ga", 0.9796, 0.7743, 1.0], ["In", 0.276, 0.4739, 0.9999], ["Ga", 0.4814, 0.2397, 0.0008], ["In", 0.7641, 0.9939, 0.9924], ["Ga", 0.481, 0.7496, 0.9976], ["In", 0.7672, 0.4818, 0.9989], ["Ba", 0.4912, 0.1481, 0.6092], ["Ba", 0.7037, 0.2966, 0.5079], ["Ba", 0.0582, 0.6373, 0.6423], ["O", 0.6622, 0.5425, 0.7715], ["O", 0.8562, 0.2092, 0.754], ["O", 0.3604, 0.1434, 0.5493], ["O", 0.5781, 0.6765, 0.5042], ["O", 0.4422, 0.6963, 0.6825], ["O", 0.1242, 0.005, 0.509], ["O", 0.9048, 0.2918, 0.8573], ["O", 0.2536, 0.3102, 0.8689], ["O", 0.3943, 0.9281, 0.4973], ["O", 0.381, 0.7507, 0.8541], ["Ba", 0.2478, 0.2686, 0.9341], ["Ba", 0.7944, 0.1031, 0.5838], ["Ba", 0.6209, 0.1288, 0.7705], ["Ba", 0.7538, 0.781, 0.7858], ["O", 0.2299, 0.7669, 0.4359], ["O", 0.5248, 0.9404, 0.6359], ["O", 0.5878, 0.2981, 0.9274], ["Ba", 0.0465, 0.9877, 0.9423], ["O", 0.0932, 0.0911, 0.7848], ["Ba", 0.6327, 0.45, 0.6105], ["Zr", 0.5284, 0.4278, 0.7773], ["Ba", 0.8018, 0.9913, 0.8622], ["O", 0.607, 0.1349, 0.6991], ["O", 0.4405, 0.0031, 0.7817], ["O", 0.0145, 0.7266, 0.5572], ["Ba", 0.0899, 0.054, 0.6555], ["O", 0.8394, 0.982, 0.7939], ["O", 0.1648, 0.4895, 0.6018], ["O", 0.2703, 0.9918, 0.7001], ["O", 0.6634, 0.4116, 0.6708], ["O", 0.461, 0.278, 0.7564], ["Ba", 0.8247, 0.286, 0.9192], ["Ba", 0.3273, 0.818, 0.6375], ["Ba", 0.6345, 0.6086, 0.7065], ["Zr", 0.5393, 0.4593, 0.9452], ["O", 0.7189, 0.7192, 0.4422], ["O", 0.2481, 0.225, 0.4397], ["O", 0.1947, 0.6951, 0.685], ["Ba", 0.1623, 0.8475, 0.731], ["O", 0.4755, 0.5015, 0.9008], ["O", 0.524, 0.4382, 0.4893], ["O", 0.2642, 0.9037, 0.9098], ["O", 0.3753, 0.8606, 0.9818], ["Ba", 0.8251, 0.372, 0.8034], ["O", 0.8575, 0.7732, 0.6274], ["O", 0.9191, 0.8689, 0.4837], ["O", 0.4349, 0.4919, 0.8138], ["O", 0.8968, 0.3854, 0.9778], ["Ba", 0.5274, 0.2234, 0.4269], ["Ba", 0.5583, 0.7237, 0.8948], ["O", 0.6291, 0.1204, 0.8728], ["O", 0.6682, 0.2771, 0.5823], ["O", 0.2447, 0.0644, 0.9662], ["O", 0.5843, 0.0218, 0.5594], ["O", 0.4251, 0.3832, 0.6146], ["O", 0.021, 0.0538, 0.424], ["O", 0.5787, 0.0137, 0.419], ["O", 0.8839, 0.8747, 0.9782], ["O", 0.3832, 0.3984, 0.4047], ["Ba", 0.2393, 0.812, 0.5334], ["O", 0.872, 0.0888, 0.6455], ["O", 0.3994, 0.7542, 0.5773], ["O", 0.4969, 0.6435, 0.9622], ["O", 0.6729, 0.8184, 0.728], ["O", 0.4988, 0.1193, 0.9715], ["Zr", 0.3288, 0.605, 0.7075], ["Ba", 0.5017, 0.8166, 0.4489], ["Ba", 0.0851, 0.5141, 0.5397], ["Zr", 0.943, 0.0671, 0.763], ["O", 0.0719, 0.7283, 0.9651], ["O", 0.87, 0.8866, 0.3977], ["Ba", 0.4676, 0.9674, 0.8489], ["Zr", 0.4703, 0.0529, 0.523], ["Ba", 0.0851, 0.182, 0.8505], ["O", 0.1206, 0.6516, 0.8853], ["O", 0.2953, 0.6883, 0.7516], ["O", 0.9697, 0.9779, 0.7193], ["O", 0.4145, 0.3685, 0.9784], ["O", 0.7377, 0.232, 0.4386], ["O", 0.0087, 0.0074, 0.5742], ["O", 0.881, 0.1239, 0.5084], ["O", 0.2114, 0.2313, 0.6279], ["O", 0.6273, 0.3178, 0.8059], ["O", 0.5349, 0.9388, 0.9214], ["Ba", 0.3388, 0.3096, 0.4961], ["O", 0.0833, 0.5519, 0.4222], ["O", 0.2104, 0.4906, 0.9505], ["Ba", 0.7957, 0.9167, 0.6782], ["Ba", 0.7841, 0.0163, 0.4459], ["O", 0.3752, 0.9113, 0.3991], ["Ba", 0.2692, 0.7019, 0.9398], ["Ba", 0.6041, 0.8328, 0.5887], ["O", 0.7643, 0.505, 0.4928], ["Ba", 0.8084, 0.7194, 0.5138], ["O", 0.9157, 0.3803, 0.4095], ["Ba", 0.1501, 0.1693, 0.5606], ["Ba", 0.7863, 0.2373, 0.6874], ["Ba", 0.2797, 0.5598, 0.4461], ["Ba", 0.225, 0.0033, 0.4479], ["O", 0.5242, 0.582, 0.4241], ["Zr", 0.6244, 0.5614, 0.4698], ["O", 0.4605, 0.5054, 0.7303], ["O", 0.7472, 0.0792, 0.944], ["Ba", 0.009, 0.5559, 0.9337], ["O", 0.4077, 0.1199, 0.9048], ["Zr", 0.9608, 0.8425, 0.591], ["Ba", 0.0089, 0.7536, 0.4331], ["O", 0.1006, 0.8466, 0.6238], ["Zr", 0.5892, 0.114, 0.924], ["Zr", 0.961, 0.9825, 0.5202], ["Ba", 0.4743, 0.3184, 0.6925], ["Ba", 0.4856, 0.303, 0.8624], ["Ba", 0.2959, 0.1279, 0.7567], ["O", 0.0304, 0.213, 0.9512], ["Zr", 0.3728, 0.9895, 0.9378], ["Ba", 0.1571, 0.8328, 0.8575], ["O", 0.2744, 0.4551, 0.6784], ["O", 0.5241, 0.1703, 0.491], ["Ba", 0.0183, 0.2532, 0.4583], ["O", 0.2602, 0.5936, 0.5133], ["O", 0.7035, 0.5039, 0.948], ["O", 0.1323, 0.3232, 0.5145], ["O", 0.8314, 0.8925, 0.5551], ["Zr", 0.2643, 0.3901, 0.6302], ["Ba", 0.4966, 0.9376, 0.7042], ["Ba", 0.2791, 0.5216, 0.862], ["Ba", 0.4338, 0.5708, 0.5462], ["O", 0.6454, 0.8299, 0.8395], ["O", 0.0135, 0.9916, 0.8775], ["Ba", 0.456, 0.7087, 0.7953]]}, "definitions": "The barrier for holes is the channel's valence edge less the insulator's, and that for electrons is the insulator's conduction edge less the channel's. By our own rule, the glass's valence edge passes over one filled level for every 20 anions, which in oxides usually puts it 0.2 to 0.7 eV under the highest, and with nitrogen can put it further. Its conduction edge passes over up to as many empty levels that are spread over fewer than ten atoms.", "run_times": ["r²SCAN and HSE06 on the channel's crystal in our DFT code (8 atoms): 279 s on 16 vCPUs (AMD EPYC).", "melt, quench and vibrations of the glass with PET-MAD, 6 runs (88 atoms): 732 to 1,873 s each on 4 vCPUs (AMD EPYC, Intel Xeon).", "r²SCAN relaxation of the glass in our DFT code, 6 runs (88 atoms): 224 to 3,549 s each on 16 vCPUs (AMD EPYC, Intel Xeon).", "levels of the glass in our DFT code, once with HSE06 and twice with dielectric-dependent PBE0, 6 runs (88 atoms): 292 to 3,812 s each on 16 vCPUs (AMD EPYC, Intel Xeon).", "melt and quench of the insulator on the channel with PET-MAD, 10 runs (221 atoms): 909 to 2,658 s each on 16 vCPUs (AMD EPYC).", "r²SCAN relaxation of the stack in our DFT code, 10 runs (221 atoms): 402 to 1,176 s each on 16 vCPUs (Intel Xeon)."]}